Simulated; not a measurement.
{"formula": "Y5ZrCu4", "space_group": "P4/mmm", "property": "Bader charges", "method": {"name": "r²SCAN, with Bader's analysis of the density", "program": "our DFT code", "known_error": "In our tests on over 100 crystals, our DFT code's and VASP's mean charges of an element differed by 0.01 e in the median, and by about 0.3 e at most, in perchlorates, where our DFT code's match a calculation with all the electrons."}, "notes": ["Sites are numbered by element in the order of the structure's list, and are given only where an element's atoms differ by 0.05 e or more.", "A Bader charge is not an oxidation state: in a salt it's usually smaller, and in an alloy it also counts how the atoms share the space.", "Our own script averages the atoms' charges, and gives any maximum of the density on a bond between two like atoms of a non-metal or metalloid to those atoms.", "Electrons between the atoms, as in an electride, count as an atom's unless the density has a maximum there."], "caution": "The crystal's structure or ground state is in some doubt; see the notes after the results.", "values": {"mean_charges_e": {"Y": 1.4, "Zr": -0.9, "Cu": -1.52}, "charges_of_unlike_sites_e": {"Y1": 1.5, "Y2": 1.51, "Y3": 1.23}, "mean_basin_volumes_Å3": {"Y": 17.5, "Zr": 34.2, "Cu": 24.9}}, "structure": {"cell": {"a": 3.444, "c": 18.641}, "sites": [["Y", "1a", 0, 0, 0], ["Y", "2g", 0, 0, 0.1865], ["Y", "2g", 0, 0, 0.3737], ["Zr", "1d", 0.5, 0.5, 0.5], ["Cu", "2h", 0.5, 0.5, 0.0922], ["Cu", "2h", 0.5, 0.5, 0.2801]], "relaxed_in": "r²SCAN", "starting_structure": "a calculated one from the Alexandria database"}, "ground_state": {"method": "r²SCAN", "program": "our DFT code", "energy_above_hull_meV_per_atom": 51, "magnetic_order": "antiferromagnetic"}, "notes_on_the_results": {"notes": ["The remaining notes are on the crystal's structure and ground state.", "Only some starts reach its moments, and DFT often gives such a metal moments that the real one lacks, so this one's may not be real."]}, "run_times": {"this_property": ["Our DFT code, r²SCAN single point with Bader charges (20 atoms, 200 k-points, spin-polarised): 58 s on 16 vCPUs (AMD EPYC)."]}}